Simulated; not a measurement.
{"material": "amorphous Ge₂₂Se₅₅Te₂₃", "nominal_atomic_percent": {"Ge": 22.0, "Se": 55.0, "Te": 23.0}, "how_its_cells_were_made": "A learned potential (a NEP) cooled 6 melts of about 100 atoms (starting temperature 1200 K) at 0.7 K/ps, under 0.3 GPa, and another, PET-MAD, annealed them. VASP, in r²SCAN+rVV10 without spin, then relaxed each glass's atoms and volume at 0 K. The melts were cooled under a load, which was chosen to bring six trial glasses near their measured densities. So fast a quench leaves more disorder than a real glass has, and the composition may really crystallise or unmix.", "cell": "Number 1 of 6. One cell's values scatter about the glass's.", "atoms_in_the_cell": {"Ge": 22, "Se": 55, "Te": 23}, "structure": {"method": "A learned potential's quench, last relaxed in r²SCAN+rVV10 by our DFT code.", "cubic_cell_side_angstrom": 14.767, "positions_angstrom": {"Ge": [[4.1, 12.78, 8.44], [8.3, 0.67, 2.38], [12.63, 9.83, 3.63], [5.91, 8.46, 1.97], [9.43, 13.71, 0.13], [10.76, 3.89, 5.11], [13.43, 3.37, 13.56], [8.72, 3.98, 12.1], [11.14, 6.93, 5.32], [14.6, 11.93, 2.56], [14.34, 11.77, 13.83], [12.77, 2.1, 7.1], [11.14, 14.53, 7.92], [5.96, 10.55, 7.39], [14.01, 10.83, 10.45], [8.34, 12.81, 9.07], [11.27, 1.33, 12.98], [1.02, 11.02, 7.97], [0.53, 5.64, 0.72], [7.36, 5.65, 9.86], [5.41, 7.17, 7.93], [7.27, 6.08, 14.57]], "Se": [[0.88, 3.51, 14.41], [1.2, 5.37, 2.97], [7.89, 0.77, 0.04], [6.68, 14.16, 3.53], [8.21, 11.72, 14.59], [3.12, 6.97, 8.58], [13.51, 14.67, 7.6], [10.28, 14.11, 2.35], [9.3, 1.73, 11.74], [13.02, 8.34, 5.45], [10.65, 13.0, 9.65], [10.79, 2.09, 8.41], [12.7, 5.59, 13.05], [1.95, 12.69, 3.31], [4.05, 7.3, 2.99], [5.27, 9.38, 14.63], [3.14, 3.81, 10.78], [6.24, 10.56, 3.05], [13.14, 12.02, 4.44], [14.57, 3.52, 3.4], [2.09, 7.22, 14.72], [6.48, 4.0, 11.32], [5.65, 8.62, 6.06], [12.17, 1.99, 4.78], [7.77, 14.61, 7.63], [12.92, 6.05, 0.58], [13.41, 11.23, 8.19], [13.23, 1.9, 11.72], [1.46, 10.04, 10.09], [7.79, 7.0, 1.96], [1.82, 13.28, 8.07], [8.28, 10.67, 7.96], [14.47, 9.56, 2.06], [7.62, 7.79, 12.98], [11.8, 2.44, 0.25], [6.38, 7.81, 10.02], [11.1, 5.51, 3.4], [14.3, 3.85, 7.56], [11.29, 5.26, 7.02], [10.52, 9.69, 2.62], [4.98, 5.57, 14.35], [9.65, 5.5, 10.51], [13.55, 13.17, 0.82], [4.56, 10.6, 9.31], [14.01, 12.86, 11.73], [11.13, 13.75, 13.24], [1.95, 9.91, 6.1], [12.49, 9.31, 11.39], [4.47, 1.71, 13.48], [1.94, 11.51, 13.97], [9.01, 7.89, 5.66], [8.33, 2.98, 2.82], [9.01, 4.47, 14.41], [5.06, 12.43, 6.27], [6.67, 5.16, 7.64]], "Te": [[6.94, 12.95, 11.25], [1.8, 7.46, 12.15], [4.55, 0.69, 2.94], [8.3, 3.14, 5.34], [5.38, 5.2, 3.55], [9.48, 10.3, 4.93], [4.97, 14.23, 14.63], [4.81, 3.43, 0.95], [1.59, 2.34, 7.38], [13.39, 9.32, 13.86], [4.9, 1.86, 5.6], [0.91, 14.67, 4.51], [10.02, 8.34, 13.81], [2.38, 14.11, 13.64], [1.59, 7.46, 6.65], [9.56, 13.97, 5.93], [0.96, 5.21, 11.01], [4.13, 11.08, 1.52], [9.78, 10.81, 12.75], [5.15, 14.62, 10.02], [0.92, 1.53, 2.19], [3.54, 4.21, 5.47], [2.01, 1.68, 10.03]]}}, "density": {"method": "The volume that VASP's r²SCAN+rVV10 gave after the learned potential's quench.", "known_error": "It was about 4% under the measured density in 32 chalcogenide glasses and films.", "g_per_cm3": 4.58}, "thermal_conductivity": {"method": "Calculated by the harmonic theory of Allen and Feldman, in r²SCAN+rVV10 without spin, by our plane-wave PAW DFT code. That relaxed the cell's atoms again at its volume, to 0.003 eV/Å, and found its force constants by perturbation theory, at 300 eV and Γ. They were interpolated to 4×4×4 wavevectors, with the long-ranged forces of the Born charges. A mode's diffusivity sums its couplings to the others by the heat flux, and we gave that sum's delta function a Gaussian's standard deviation of 0.35 meV, which is four spacings of the lower half of the modes. The modes have Bose–Einstein statistics, and the structure is frozen at every temperature. Anharmonicity, the long free paths of sound waves, any electrons' heat and a film's interfaces are left out.", "known_error": "It usually reads low, and it failed its check on changes. For about 35 chalcogenide glasses and films at room temperature, it gave a median of about 0.75 of the measured value, and 0.6 to 1.15 for eight in ten. Most bulk selenides read about 0.7, as did Ge₂Sb₂Te₅, the best-measured film, while one laboratory's films and two Te-rich glasses mostly read high. It followed the changes among bulk Ge–Ga–Se glasses, but among like tellurides it did worse than assuming none. Other temperatures are unchecked, and many such glasses soften or crystallise below 600 K.", "at_300_k_w_per_m_k": 0.124, "along_x_y_and_z_at_300_k_w_per_m_k": [0.138, 0.136, 0.0978], "by_temperature_w_per_m_k": {"100 K": 0.114, "150 K": 0.119, "200 K": 0.122, "250 K": 0.123, "300 K": 0.124, "400 K": 0.125, "500 K": 0.125, "600 K": 0.126}}, "dielectric_response": {"method": "Perturbation theory in r²SCAN+rVV10 by our DFT code, on one shifted k-point, with the ions' part from the harmonic modes at Γ. One soft mode can dominate that part in a cell.", "known_error": "These weren't checked against measurements, and defect levels in a quenched cell's gap can inflate them. In 99 chalcogenide cells the electronic constant was a median 6% above that of a method in VASP, and the static one 9%.", "electronic_dielectric_constant": 7.92, "static_dielectric_constant": 11.6, "mean_born_charges_e": {"Ge": 2.4, "Se": -1.15, "Te": 0.46}}, "run_times": ["r²SCAN+rVV10 relaxation, perturbation theory with a field and Allen–Feldman sums in our DFT code (100 atoms): 1,280 s on 16 vCPUs (AMD EPYC)."]}